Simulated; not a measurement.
{"formula": "La2Au3InAl4", "space_group": "P-4m2", "property": "optical response and colour of a metal", "method": {"name": "r²SCAN", "program": "dft", "known_error": "In our tests on 21 metals, its reflectance near 633 nm missed the measured one by 4 percentage points in the median, but by 19 to 28 in copper, TiN and AuAl₂, and in an earlier test by 38 in VN."}, "notes": ["The spectrum is that of independent particles, without local fields or spin–orbit coupling. The free electrons' damping isn't calculated, but taken as 0.1 eV. The transitions between bands are smeared by 0.1 eV, and their lifetimes, which would smooth peaks and dips, are left out.", "A reflectance is a flat surface's at normal incidence, and the colour is that of its mirror reflection in daylight. They and ε are means over polarisations. The film is free-standing and has that mean ε, and the sunlight is AM1.5G. The sphere is far smaller than the wavelength, and a value for a range is a mean over photon energy. The dip is the lowest clear local minimum from 390 to 750 nm, and its place is only rough.", "r²SCAN puts the filled d bands of Au too high, so any transitions from them begin too low, in a true metal by some tenths of an eV. r²SCAN misplaces the f levels of La, so the transitions from or to them are unreliable.", "The lowest plasmon is taken as the first energy at which ε₁ rises through zero with an ε₂ under 2, or under 5 if that zero is sharp. The strongest peak of energy loss can lie far higher. Over 8 eV ε₁ often grazes zero, so the plasmon can be many eV wide, and another zero could have counted. Its energy hasn't been tested against measurement."], "structure": {"cell": {"a": 4.444, "c": 10.8}, "sites": [["La", "2g", 0, 0.5, 0.2552], ["Au", "1a", 0, 0, 0], ["Au", "2g", 0, 0.5, 0.6236], ["In", "1b", 0.5, 0.5, 0], ["Al", "1c", 0.5, 0.5, 0.5], ["Al", "1d", 0, 0, 0.5], ["Al", "2g", 0, 0.5, 0.855]], "relaxed_in": "r²SCAN", "starting_structure": "a calculated one from the Alexandria database"}, "values": {"unscreened_plasma_energy_of_free_electrons_eV": 4.61, "least_unscreened_plasma_energy_over_polarisations_eV": 3.15, "polarisation_of_plasmon_and_onset": "across c", "lowest_plasmon_eV": 12.76, "interband_onset_eV": null, "reflectance_percent": {"450 nm": 50, "550 nm": 51, "633 nm": 50, "650 nm": 50}, "permittivity_at_633_nm": {"ε1": 0.91, "ε2": 16}, "dip_in_reflectance": {"wavelength_nm": 600, "reflectance_percent": 49}, "interband_ε2": {"0.5 eV": 52, "0.75 eV": 31, "1 eV": 21, "1.25 eV": 17, "1.5 eV": 19, "2 eV": 16, "3 eV": 13, "5 eV": 7.9}, "colour_CIELAB": {"L*": 77, "a*": -3, "b*": 1, "C*": 3}, "sunlight_absorbed_by_an_opaque_piece_percent": 43, "daylight_through_a_10_nm_film_percent": 25, "width_of_hyperbolic_range_eV": 0.0, "absorption_of_a_small_sphere_in_water_um2_per_um3": {"400 to 700 nm": 16, "700 to 1350 nm": 7.0}, "mean_interband_ε2_from_800_to_2500_nm": 25}, "ground_state": {"method": "r²SCAN", "program": "dft", "energy_above_hull_meV_per_atom": 0, "magnetic_order": "none"}, "notes_on_the_results": {"notes": ["The free electrons' plasma energy is 4.61 eV (5.2 across c and 3.2 along c). The plasmon is given for light polarised across c, where the crystal conducts best. That polarisation's ε₁ first rises through zero at 1.86 eV, but with an ε₂ of 16 that is too damped to count as a plasmon. The lowest zero that is sharp, or has little loss, is the plasmon at 12.76 eV.", "For light polarised across c, the ε₂ of the transitions between bands is already over 1 at 0.3 eV, the lowest energy that is looked at, so no onset is given. A clear window, in which it stays under 1 just above the plasmon, is looked for only where the plasmon lies under 5 eV.", "At 633 nm, depending on the polarisation, it reflects 48% across c and 52% along c, a contrast of 4 points.", "The absorption of a small sphere of it in water has no strong, clear peak between 0.5 and 5 eV, but rises to 68 μm² per μm³ by 5 eV. The sphere's plasmon needs ε₁ near −3.5 and a small ε₂.", "From 2.63 eV to 3.31 eV, ε₁ is negative for one polarisation and positive for another, and that is the widest of several such stretches. But to count as hyperbolic it has to be larger in size than ε₂ in both, and no such range is 0.05 eV wide. Within that stretch it comes nearest at 2.80 eV, where ε is −2.4 + 14i across c and 1.1 + 14i along c."]}, "run_times": {"this_property": ["r²SCAN single point with independent-particle optics (10 atoms, 294 k-points, 147-point k-mesh for the optics, 139 bands, k·p interpolation between the k-points): 81 s on 4 vCPUs (AMD EPYC)."]}}